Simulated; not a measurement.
{"material": "amorphous Hf₈₄La₁₆ oxide", "family": "amorphous high-κ oxides", "design": {"base": "Hf", "second": "La", "second_percent": 16, "third": null, "third_percent": 0, "fourth": null, "fourth_percent": 0, "nitrogen": 0}, "nominal_atomic_percent": {"Hf": 28.77, "La": 5.48, "O": 65.75}, "method": "The learned potential PET-MAD-S 1.6 cooled 6 melts of about 101 atoms (starting temperature 4100 to 4500 K) at 90 to 98 K/ps, with its pressure corrected to DFT's, to 45% of their starting temperature, and then to 300 K in a few ps. r²SCAN+rVV10 then relaxed each glass's atoms and volume at 0 K. Springs kept the hot anions from pairing. So fast a quench leaves more disorder than a real glass has, and the composition may really crystallise or unmix. VASP then calculated the cells in r²SCAN+rVV10 at one k-point, without spin. A cell counts as relaxed if no force is over 0.15 eV/Å. A learned potential proposes how the ions follow a strain or a field, and directions in which it slides are pinned. That can leave one cell's modulus a fifth too high. The moduli are Voigt's averages, an upper bound. Neighbours are counted within 1.32 times the cation's usual distance to its three nearest anions, and their means are over the cations. The mean bond length averages each kind of bond's median. The formation energy is from the elements' crystals and molecules, whose runs had their own cutoff and k-meshes, with no correction. The electrons' responses are plain r²SCAN's. The spectrum is of independent electrons on a finer mesh, with the empty bands raised by HSE06's shift. Tauc's line is fitted where α is 30,000 to 200,000 per cm, and no gap is given where it ends well below the cells' lowest transitions. The index is at 633 nm, from ε∞ in a finite field, with that spectrum's dispersion.", "check_against_measurements": {"summary": "Against measurements on dense films and bulk glasses of oxides and oxynitrides, this method's mean error, and its root-mean-square error in a change, were: density 1% low and 5% (45 cases); Young's modulus 18% low and 21% (29 cases); index 1% high and 3% (34 cases); dielectric constant κ 3% low and 37% (76 cases); Tauc gap 13% low and 23% (31 cases, and 1 with no value). Over amorphous materials of all sorts, they were 1% high and 2% for 50 bond lengths, and 1% high and 13% for 53 coordination numbers. No formation energy or thermal conductivity was compared.", "properties": {"density": {"bar": "met", "least_change_taken_as_resolved": "12%"}, "Young's modulus": {"bar": "missed, with an error in a change of 21% (23% among films), against a bar of 11% and 64% for predicting no change", "least_change_taken_as_resolved": "26%"}, "refractive index": {"bar": "missed, with an error in a change of 4.1% among films, against a bar of 3.5% and 19% for predicting no change", "least_change_taken_as_resolved": "7%"}, "dielectric constant κ": {"bar": "missed, with an error in a change of 37% (45% among films), against a bar of 15% and 90% for predicting no change", "least_change_taken_as_resolved": "57%"}, "Tauc gap": {"bar": "missed, with an error in a change of 23%, against a bar of 9% and 39% for predicting no change", "least_change_taken_as_resolved": "26%"}, "mean bond length": {"bar": "missed, with an error in a change of 2.7% among films, against a bar of 2% and 22% for predicting no change", "least_change_taken_as_resolved": "4%"}, "mean coordination number": {"bar": "missed, with an error in a change of 13% (15% among films), against a bar of 10% and 69% for predicting no change", "least_change_taken_as_resolved": "17%"}}}, "density_g_per_cm3": {"mean": 8.85, "standard_error": 0.072, "cells": 6}, "youngs_modulus_gpa": {"mean": 140.373, "standard_error": 5.502, "cells": 6}, "refractive_index": {"mean": 2.082, "standard_error": 0.008, "cells": 4}, "static_dielectric_constant": {"mean": 20.678, "standard_error": 1.183, "cells": 4}, "tauc_gap_ev": {"mean": 5.474, "standard_error": 0.073, "cells": 4}, "mean_coordination": {"mean": 6.507, "standard_error": 0.048, "cells": 6}, "mean_bond_length_angstrom": {"mean": 2.178, "standard_error": 0.004, "cells": 6}, "formation_energy_ev_per_atom": {"mean": -3.754, "standard_error": 0.006, "cells": 6}, "reuss_lower_bound_on_youngs_modulus_gpa": 129.093, "neighbours": {"Hf": {"O": {"number": 6.335, "median_distance_angstrom": 2.102}}, "La": {"O": {"number": 7.382, "median_distance_angstrom": 2.514}}, "O": {"Hf": {"number": 2.761, "median_distance_angstrom": 2.102}, "La": {"number": 0.632, "median_distance_angstrom": 2.514}}}, "spectrum": {"note": "Near and below the gap it includes the defect states that so fast a quench leaves.", "photon_energy_ev": [4.5, 5.0, 5.5, 6.0, 6.5, 7.0, 7.5, 8.0, 8.5], "epsilon_2": [0.0, 0.0, 0.048, 0.382, 1.34, 2.938, 4.392, 5.028, 5.285]}, "notes_on_the_results": {"remarks": ["HSE06's highest filled and lowest empty levels at Γ, which may be a defect's, lie 5.41, 5.33, 5.26, 5.06 eV apart in the cells. It puts the six levels on each side of the gap 1.13 eV further apart, on average, than r²SCAN does.", "Tauc's line is fitted to the cells' mean r²SCAN spectrum of independent electrons, raised by that much, where α is 30,000 to 200,000 cm⁻¹. α first reaches 10,000 cm⁻¹ at 5.65 eV and 100,000 cm⁻¹ at 6.30 eV.", "The cells' own indices are 2.059, 2.081, 2.090, 2.098, and those cells' mean density is 8.902 g/cm³."]}, "run_times": ["melt and quench on the learned potential PET-MAD-S 1.6 (with VASP's single points, to correct its pressure), 6 runs (97 to 102 atoms): 6,612 to 7,772 s each on 4 vCPUs (AMD EPYC).", "r²SCAN+rVV10 relaxation in VASP, 6 runs (97 to 102 atoms): 569 to 2,387 s each on 16 vCPUs (AMD EPYC, Intel Xeon).", "r²SCAN response to a field in VASP, 4 runs (97 to 102 atoms): 2,082 to 3,278 s each on 16 vCPUs (AMD EPYC).", "r²SCAN+rVV10 force constants in VASP, 4 runs (97 to 102 atoms): 812 to 1,218 s each on 16 vCPUs (AMD EPYC).", "r²SCAN+rVV10 elastic constants in VASP, 6 runs (97 to 102 atoms): 1,247 to 2,516 s each on 16 vCPUs (AMD EPYC).", "HSE06 levels in VASP, 4 runs (97 to 102 atoms): 256 to 518 s each on 16 vCPUs (AMD EPYC, Intel Xeon).", "r²SCAN optical spectrum in VASP, 4 runs (97 to 102 atoms): 723 to 1,432 s each on 16 vCPUs (AMD EPYC, Intel Xeon)."]}